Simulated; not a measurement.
{"formula": "CuSe2Cl", "space_group": "P2_1/c", "property": "Seebeck coefficient against doping and temperature", "of": {"carriers": "electrons"}, "method": {"name": "Boltzmann equation at a constant relaxation time, on r²SCAN's bands with spin–orbit coupling and without rVV10", "program": "The DFT code and BoltzTraP2 26.3.1", "known_error": "In our tests on 18 doped crystals with gaps under 1 eV in r²SCAN, it missed 76 measured coefficients by 24 μV/K in the median, and nine in ten by under 100. Our checks add no k-points between the lines that a note describes, so a value can occasionally be off by several times what they show, above all where many bands cross near an edge, as in a supercell."}, "notes": ["Each mass is that of one parabolic band with as many electrons and the same conductivity or Seebeck coefficient. Those are of the electrons alone, and count the undoped crystal's own among them.", "The values without an axis are for grains of all orientations side by side. In so low a symmetry the axes are the conductivity's principal ones, which are found anew at each doping and temperature.", "While one sign of carrier conducts, the coefficient depends on how the relaxation time changes with energy, and not on its length. The second set of values has scattering in proportion to the density of states, which in doped crystals missed measurements by more, nearly always falling short, and sometimes had the wrong sign.", "The highest power factor is sought among the dopings of 10¹⁷ to 10²¹ per cm³ that give the coefficient the carriers' own sign, and leave the Fermi level within 0.5 eV of the gap.", "Doping only moves the Fermi level in the static crystal's bands, which is crude at 10²¹ per cm³. Phonon drag and polarons are left out, and whether the crystal can be so doped or so heated isn't calculated.", "The remaining notes are on the crystal's structure and ground state.", "r²SCAN+rVV10 puts Cu's and Ag's filled d levels too high, so such a compound's gap is typically 0.6 to 1.1 eV too narrow, and can close."], "caution": "Some of these results are doubtful; see the notes after them.", "values": {"net_doping_per_cm3": [1e+18, 1e+19, 1e+20, 1e+21], "seebeck_coefficient_microvolt_per_K": {"300 K": [-484, -290, -124, -41], "600 K": [-547, -395, -211, -81], "900 K": [-226, -364, -271, -117]}, "seebeck_coefficient_with_scattering_by_density_of_states_microvolt_per_K": {"300 K": [-424, -230, -67, 8], "600 K": [-504, -319, -134, -20], "900 K": [-361, -346, -189, -54]}, "seebeck_coefficient_by_axis_microvolt_per_K": {"best conducting": {"300 K": [-483, -288, -122, -51], "600 K": [-556, -398, -215, -91], "900 K": [-274, -384, -277, -122]}, "second": {"300 K": [-488, -294, -129, -34], "600 K": [-580, -400, -215, -74], "900 K": [-337, -420, -272, -118]}, "third": {"300 K": [-480, -285, -113, -17], "600 K": [-449, -376, -189, -58], "900 K": [36, -180, -244, -91]}}, "conductivity_over_relaxation_time_1e18_per_ohm_m_s": {"300 K": [0.03, 0.3, 2.6, 15], "600 K": [0.026, 0.23, 2.2, 14], "900 K": [0.15, 0.25, 1.8, 13]}, "conductivity_over_relaxation_time_by_axis_1e18_per_ohm_m_s": {"best conducting": {"300 K": [0.044, 0.43, 3.8, 23], "600 K": [0.037, 0.34, 3.2, 22], "900 K": [0.21, 0.36, 2.6, 20]}, "second": {"300 K": [0.032, 0.31, 2.9, 19], "600 K": [0.028, 0.26, 2.4, 16], "900 K": [0.14, 0.26, 2.0, 15]}, "third": {"300 K": [0.015, 0.14, 1.2, 4.3], "600 K": [0.012, 0.1, 0.92, 4.2], "900 K": [0.097, 0.12, 0.7, 4.0]}}, "undoped_seebeck_coefficient_microvolt_per_K": {"600 K": -228, "900 K": -194}, "undoped_seebeck_coefficient_with_scattering_by_density_of_states_microvolt_per_K": {"600 K": -518, "900 K": -357}, "undoped_seebeck_coefficient_by_axis_microvolt_per_K": {"best conducting": {"600 K": -284, "900 K": -246}, "second": {"600 K": null, "900 K": -271}, "third": {"600 K": -228, "900 K": null}}, "undoped_conductivity_over_relaxation_time_1e18_per_ohm_m_s": {"600 K": 0.0088, "900 K": 0.14}, "undoped_conductivity_over_relaxation_time_by_axis_1e18_per_ohm_m_s": {"best conducting": {"600 K": 0.012, "900 K": 0.2}, "second": {"600 K": 0.0084, "900 K": 0.13}, "third": {"600 K": 0.0059, "900 K": 0.097}}, "undoped_carriers_of_each_sign_per_cm3": {"600 K": 2.6e+17, "900 K": 5.5e+18}, "fermi_level_above_the_conduction_band_bottom_eV": {"300 K": [-0.08, -0.02, 0.07, 0.25], "600 K": [-0.22, -0.11, 0.03, 0.23], "900 K": [-0.27, -0.21, -0.04, 0.2]}, "conductivity_mass_in_electron_masses": {"300 K": [0.94, 0.95, 1.1, 1.8], "600 K": [1.2, 1.2, 1.3, 2.0], "900 K": [1.5, 1.5, 1.6, 2.2]}, "seebeck_mass_in_electron_masses": {"300 K": [0.93, 0.94, 1.0, 1.4], "600 K": [1.1, 1.1, 1.1, 1.4], "900 K": [1.2, 1.2, 1.3, 1.5]}, "highest_power_factor_over_relaxation_time_1e10_W_per_m_K2_s": {"300 K": 4.0, "600 K": 11, "900 K": 19}, "doping_at_that_power_factor_per_cm3": {"300 K": 9e+19, "600 K": 3e+20, "900 K": 6e+20}, "seebeck_coefficient_at_that_power_factor_microvolt_per_K": {"300 K": -130, "600 K": -139, "900 K": -150}, "gap_of_these_bands_eV": 0.69}, "structure": {"cell": {"a": 7.678, "b": 4.799, "c": 11.316, "beta": 116.76}, "sites": [["Cu", "4e", 0.1773, 0.1661, 0.2478], ["Se", "4e", 0.2948, -0.0004, 0.6494], ["Se", "4e", 0.4231, 0.6716, 0.846], ["Cl", "4e", 0.0943, 0.0828, 0.8872]], "relaxed_in": "r²SCAN+rVV10", "starting_structure": "a calculated one from the Materials Project"}, "ground_state": {"method": "r²SCAN+rVV10", "program": "dft", "energy_above_hull_meV_per_atom": 0, "magnetic_order": "none"}, "notes_on_the_results": {"notes": ["The undoped crystal's own electrons and holes change the coefficient by 10 μV/K or more up to 10¹⁸ per cm³ at 600 K and up to 10¹⁹ at 900 K, and the second set's often at heavier doping and lower temperature too. Those values hang on the gap, and on giving electrons and holes the same relaxation time. r²SCAN usually makes a gap too narrow.", "The bands have a gap of 0.69 eV, against a gap of 0.71 eV without spin–orbit coupling.", "Within 0.3 eV of their bottom, the conduction bands have minima at Γ (one valley).", "The sums count the calculated bands' states within 1.2 eV of the band edges, with BoltzTraP2's limit on the Fermi function's argument (fd._FD_XMAX) set to 60. For the second set, our script finds the mean squared velocity at each energy in bins of 0.005 meV, on up to eight randomly shifted k-meshes.", "BoltzTraP2 interpolated the bands from 440 k-points that symmetry leaves distinct, and misses further points near the edges by about 2 meV. The crystal's lattice planes lie up to 10.1 Å apart, so each k-point near a band edge was put on a line of 12 across the zone, at right angles to those planes. As a check, the sums were repeated with lines of half as many, and with a Fourier series that is smoother from one line to the next, each time with other random shifts. That changes the given tables of Seebeck coefficients and conductivities by 5% or less, with a coefficient's size taken as at least 86 μV/K and at most 500. Any that it changes by over 5%, or doesn't give, is null, as is an axis's coefficient wherever its conductivity is. So is any mass or power factor that rests on one, or itself changes by over 10%, or whose best doping isn't settled.", "The undoped values hang on the gap, and the coefficient above all on the assumption that electrons and holes have the same relaxation time. At 300 K so few carriers cross the gap that they aren't given."]}, "run_times": {"this_property": ["r²SCAN single point (16 atoms, 24 k-points): 21 s on 4 vCPUs (AMD EPYC).", "r²SCAN single point (16 atoms, 96 k-points): 13 s on 16 vCPUs (AMD EPYC).", "r²SCAN single point with band energies, 3 runs (16 atoms, 72 k-points): from 10 s (bands at 21 k-points) to 20 s (bands at 120 k-points) on 16 vCPUs (AMD EPYC), summing to 41 s.", "r²SCAN+SOC single point with band energies, 3 runs (16 atoms, 48 k-points): from 22 s (bands at 33 k-points) to 2.6 min (bands at 134 k-points) on 16 vCPUs, summing to 4.4 min.", "r²SCAN+SOC single point with band energies, 2 runs (16 atoms, 48 k-points): 83 s (bands at 129 k-points) and 2.6 min (bands at 130 k-points) on 16 vCPUs (Intel Xeon).", "BoltzTraP2, band interpolation and Boltzmann transport, 3 runs (16 atoms, 17 bands): from 13 s to 16 s (both of those: 440 irreducible k-points) on 4 vCPUs (AMD EPYC), summing to 45 s.", "BoltzTraP2, band interpolation and search for valleys (16 atoms, 17 bands, 187 irreducible k-points): 2 s on 4 vCPUs (Intel Xeon).", "Together these used 2.6 vCPU-hours."]}}